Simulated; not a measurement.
{"formula": "SrCu2(BO3)2", "space_group": "I-42m", "property": "effective masses", "method": {"name": "r²SCAN without spin–orbit coupling or phonons, as the bare bands' conductivity masses, averaged over each edge's carriers at 300 K", "program": "The DFT code and BoltzTraP2 26.3.1", "known_error": "We have no test on magnets or on bands as narrow as its electrons' and holes', whose masses depend strongly on the functional, and whose real carriers often hop as small polarons."}, "notes": ["A carrier's mass is the harmonic mean over directions.", "The distance to the next band is the least at one k-point, among the states within 0.1 eV of the edge.", "The masses are averaged over magnetic domains.", "The moments are held in their order, which a real crystal may have lost at 300 K. Another order, even of nearly the same energy, can halve or double a heavy mass.", "Values are capped at 50 mₑ. A heavier mass is only rough, and the interpolation's noise can make it far too light.", "The remaining notes are on the crystal's structure and ground state.", "A non-collinear magnetic order, of which none was calculated, may be lower.", "r²SCAN can choose the wrong magnetic order, or give one to a crystal that really has none."], "caution": "Some of these results are doubtful; see the notes after them.", "structure": {"cell": {"a": 8.999, "c": 6.68}, "sites": [["Sr", "4c", 0, 0.5, 0], ["Cu", "8i", 0.1148, 0.1148, 0.2232], ["B", "8i", 0.2042, 0.2042, 0.7582], ["O", "8i", 0.0982, 0.0982, 0.7872], ["O", "16j", 0.1462, 0.328, 0.2447]], "relaxed_in": "r²SCAN", "starting_structure": "a calculated one from the Materials Project"}, "values": {"electron_mass_mₑ": 3.6, "electron_masses_by_direction_mₑ": {"in the ab plane": 2.5, "along c": 42}, "electron_density_of_states_mass_mₑ": 5.0, "effective_density_of_conduction_states_at_300_K_per_cm3": 2.8e+20, "distance_to_the_next_conduction_band_of_its_spin_eV": 0.13, "hole_mass_mₑ": 28, "hole_masses_by_direction_mₑ": {"in the ab plane": 19, "along c": "over 50"}, "hole_density_of_states_mass_mₑ": 18, "effective_density_of_valence_states_at_300_K_per_cm3": 2e+21, "distance_to_the_next_valence_band_of_its_spin_eV": 0.0}, "ground_state": {"method": "r²SCAN", "program": "dft", "energy_above_hull_meV_per_atom": 35, "magnetic_order": "antiferromagnetic"}, "notes_on_the_results": {"notes": ["Holes: 19.4 mₑ in the ab plane and 420 along c, with a harmonic mean of 28.4. Their density-of-states mass, with all bands and valleys, is 18.4 mₑ. At the edge's own wavevector, the next band of its spin lies 0.16 eV lower. Among the states within 0.1 eV of the edge, that vertical distance falls to zero.", "The gap of these bands, 1.51 eV, is well under HSE06's, 3.86, but HSE06 can overstate the gaps of such compounds, so either may be the nearer.", "The magnetic cell is twice as large as the crystal's primitive cell. That folds the bands, so the next band can be the same one, brought from another wavevector.", "The remaining notes are on the crystal's structure and ground state.", "The crystal's relaxation began in space group I4cm with 22 atoms in the primitive cell, and didn't keep that symmetry.", "Without a U, the gap in r²SCAN of a compound with moments on an open d shell can be several times too narrow."]}, "run_times": {"this_property": ["r²SCAN single point with band energies, 8 runs (44 atoms, 96 k-points, spin-polarised): from 97 s (bands at 1 k-point) to 10 min (bands at 231 k-points) on 16 vCPUs, summing to 41 min.", "BoltzTraP2, band interpolation and Boltzmann transport (44 atoms, 16 bands, 464 irreducible k-points): 7 s on 4 vCPUs (AMD EPYC).", "Together these used 11 vCPU-hours."]}}